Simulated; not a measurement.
{"formula": "Ca2Cu3Si5", "space_group": "Ibam", "property": "electric field gradients and quadrupole couplings", "method": {"name": "r²SCAN", "program": "dft", "known_error": "In our tests on 74 crystals, 83 quadrupole couplings of various elements lay typically 10% from the measured ones, and within 25% four times in five, though small ones can be far off."}, "notes": ["The gradients are for atoms at rest. Vzz is the tensor's principal value of largest size. A coupling is the size of eQVzz/h, for the isotope's tabulated quadrupole moment Q (Stone, IAEA, INDC(NDS)-0833, 2021). A site's number counts its element's sites in the structure's order."], "caution": "Some of these results are doubtful; see the notes after them.", "structure": {"cell": {"a": 10.187, "b": 11.263, "c": 5.645}, "sites": [["Ca", "8j", 0.2469, 0.3756, 0], ["Cu", "4a", 0, 0, 0.25], ["Cu", "8j", 0.1296, 0.6291, 0], ["Si", "4b", 0.5, 0, 0.25], ["Si", "8g", 0, 0.2447, 0.25], ["Si", "8j", 0.1395, 0.1206, 0]], "relaxed_in": "r²SCAN", "starting_structure": "a calculated one from the Alexandria database"}, "values": {"sites": {"Ca": {"Vzz_1e21_V_per_m2": 1.42, "asymmetry": 0.38, "isotope": "43Ca", "quadrupole_coupling_size_MHz": 1.4, "highest_NQR_line_MHz": 0.296}, "Cu1": {"Vzz_1e21_V_per_m2": 1.71, "asymmetry": 0.66, "Vzz_axis": "along b", "isotope": "63Cu", "quadrupole_coupling_size_MHz": 9.11, "highest_NQR_line_MHz": 4.87}, "Cu2": {"Vzz_1e21_V_per_m2": -2.49, "asymmetry": 0.35, "Vzz_axis": "towards a neighbouring Si", "isotope": "63Cu", "quadrupole_coupling_size_MHz": 13.2, "highest_NQR_line_MHz": 6.75}, "Si1": {"Vzz_1e21_V_per_m2": -5.19, "asymmetry": 0.1}, "Si2": {"Vzz_1e21_V_per_m2": -3.35, "asymmetry": 0.22}, "Si3": {"Vzz_1e21_V_per_m2": -2.95, "asymmetry": 0.26}}}, "ground_state": {"method": "r²SCAN", "program": "dft", "energy_above_hull_meV_per_atom": 51, "magnetic_order": "none"}, "notes_on_the_results": {"notes": ["At Cu1, a coarser mesh of k-points changes the gradient by 6%.", "By Löwdin's projections, Cu1's d orbitals hold 9.70 electrons, and dxy + dx²−y² − (dxz + dyz)/2 − dz² is 0.00, with z along the axis of Vzz; Cu2's d orbitals hold 9.67 electrons, and dxy + dx²−y² − (dxz + dyz)/2 − dz² is −0.01, with z along the axis of Vzz. These counts move charge from anions to cations, so they compare only between sites with like neighbours, and to about 0.03 electron. A positive imbalance makes Vzz more positive, but uneven p orbitals, which aren't counted, often outweigh it.", "At Ca, Si1, Si2 and Si3, a coarser mesh of k-points may change the gradient by up to a quarter, or by 0.04 × 10²¹ V/m² where it is small.", "The remaining notes are on the crystal's structure and ground state.", "The crystal's relaxation began in space group C2/c with 20 atoms in the primitive cell, and ended within 0.03 Å of the higher symmetry of space group Ibam."]}, "run_times": {"this_property": ["r²SCAN single point with electric field gradients, 2 runs (20 atoms): 18 s (576 k-points) and 22 s (320 k-points) on 16 vCPUs.", "r²SCAN single point (20 atoms, 320 k-points): 23 s on 16 vCPUs (Intel Xeon).", "Together these used 17 vCPU-minutes."]}}